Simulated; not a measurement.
{"formula": "Tl2Ca4O6(CO3)", "space_group": "Imm2", "property": "effective masses", "method": {"name": "r²SCAN without spin–orbit coupling or phonons, as the bare bands' conductivity masses, averaged over each edge's carriers at 300 K", "program": "The DFT code and BoltzTraP2 26.3.1", "known_error": "In our tests against HSE06 with spin–orbit coupling, r²SCAN's mean masses were 8% off for the electrons of 12 semiconductors and 13% off for the holes of nine, which were mostly too light."}, "notes": ["A carrier's mass is the harmonic mean over directions.", "The distance to the next band is the least at one k-point, among the states within 0.1 eV of the edge.", "Coordinates of k are in the reciprocal axes of the conventional cell.", "The remaining notes are on the crystal's structure and ground state.", "The gap in r²SCAN is typically 20 to 30% too narrow, by our tests."], "values": {"electron_mass_mₑ": 0.6, "electron_masses_by_direction_mₑ": {"along b": 0.52, "along a": 0.64, "along c": 0.66}, "electron_density_of_states_mass_mₑ": 0.59, "effective_density_of_conduction_states_at_300_K_per_cm3": 1.1e+19, "conduction_bottom_at": "Γ", "distance_to_the_next_conduction_band_eV": 1.18, "hole_mass_mₑ": 2.1, "hole_masses_by_direction_mₑ": {"along c": 1.1, "along a": 2.1, "along b": 17}, "hole_density_of_states_mass_mₑ": 3.0, "effective_density_of_valence_states_at_300_K_per_cm3": 1.3e+20, "valence_top_at": "zone-boundary point k = (0.5, 0, 0.5)", "distance_to_the_next_valence_band_eV": 0.12}, "structure": {"cell": {"a": 4.833, "b": 18.202, "c": 4.775}, "sites": [["Tl", "4d", 0, 0.2537, 0], ["Ca", "4d", 0, 0.1087, 0.487], ["Ca", "4d", 0, 0.3919, 0.5034], ["C", "2a", 0, 0, 1.0093], ["O", "2a", 0, 0, 0.7402], ["O", "4c", 0.2285, 0, 0.1462], ["O", "4d", 0, 0.1378, 0.9948], ["O", "4d", 0, 0.2502, 0.4997], ["O", "4d", 0, 0.3712, 0.0025]], "relaxed_in": "r²SCAN", "starting_structure": "a calculated one from the Materials Project"}, "ground_state": {"method": "r²SCAN", "program": "dft", "energy_above_hull_meV_per_atom": 6, "magnetic_order": "none"}, "run_times": {"this_property": ["r²SCAN single point with band energies (16 atoms, 48 k-points, bands at 50 k-points): 42 s on 4 vCPUs (Intel Xeon).", "r²SCAN single point with band energies, 4 runs (16 atoms, 48 k-points): from 40 s (bands at 269 k-points) to 59 s (bands at 320 k-points) on 16 vCPUs (Intel Xeon), summing to 3.2 min.", "BoltzTraP2, band interpolation and Boltzmann transport (16 atoms, 5 bands, 539 irreducible k-points): 4 s on 4 vCPUs (AMD EPYC).", "Together these used 54 vCPU-minutes."]}}